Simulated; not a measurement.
{"formula": "CsMgCoH6", "space_group": "P312", "property": "band gap under pressure", "method": {"name": "r²SCAN, from cells of slightly less and more volume with the shape and atoms relaxed, at 0 K", "program": "dft", "known_error": "In our tests of r²SCAN on nine mostly stiff crystals without moments, the gap's dE/d ln V was on average 1.0 eV from the measured one and its dE/dP 7 meV per GPa, though a soft crystal's error per GPa can be many times that."}, "notes": ["The remaining notes are on the crystal's structure and ground state.", "The gap in r²SCAN is typically 20 to 30% too narrow, by our tests."], "structure": {"cell": {"a": 4.643, "c": 6.378}, "sites": [["Cs", "1a", 0, 0, 0], ["Mg", "1d", "1/3", "2/3", 0.5], ["Co", "1f", "2/3", "1/3", 0.5], ["H", "6l", 0.405, 0.0722, 0.6466]], "relaxed_in": "r²SCAN", "starting_structure": "a calculated one from the Alexandria database"}, "values": {"gap_slope_with_pressure_meV_per_GPa": 49.6, "gap_slope_with_log_volume_eV": -1.56, "least_direct_gap_slope_with_log_volume_eV": -1.26, "hydrostatic_bulk_modulus_GPa": 31.5}, "ground_state": {"method": "r²SCAN", "program": "dft", "energy_above_hull_meV_per_atom": 0, "band_gap_eV": 2.59, "magnetic_order": "none"}, "notes_on_the_results": {"notes": ["With 2% less and more volume (steps of 0.02 in ln V), and the shape and atoms relaxed, the pressure changes by +0.66 and −0.60 GPa, which is a bulk modulus of 31.5 GPa. Each 1% of volume changes a by 0.30% and c by 0.40%.", "The r²SCAN gap changes by +29 meV when squeezed and by −33 meV when stretched, so dE/d ln V is −1.56 eV and dE/dP is 49.6 meV per GPa.", "The least direct gap changes by +23 meV when squeezed and by −28 meV when stretched, so its dE/d ln V is −1.26 eV and its dE/dP is 39.9 meV per GPa."]}, "run_times": {"this_property": ["r²SCAN relaxation in a fixed cell, 5 runs (9 atoms, 384 k-points): from 4 s (1 step) to 6 s (4 steps) on 16 vCPUs (AMD EPYC), summing to 24 s.", "r²SCAN single point with band energies, 3 runs (9 atoms, 81 k-points): from 6 s (bands at 53 k-points) to 6 s (bands at 41 k-points) on 4 vCPUs (AMD EPYC), summing to 18 s.", "Together these used 7.6 vCPU-minutes."]}}